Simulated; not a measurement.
{"material": "amorphous SiO₂/largely crystalline HfO₂ with an oxide layer of Mo", "family": "dipole layers between amorphous silica and largely crystalline hafnia", "design": {"dopant": "Mo", "codopant": null, "share": 50}, "added_cations_1e14_per_cm2": {"Mo": 7.26}, "method": "Learned potentials made this structure. NEP89 quenched the two films, and PET-MAD relaxed them, and then, with every mass set to 25 u, melted the middle of the stack at 5000 K, held it at 3200 K for 4.5 ps, cooled it to 1400 K in 9 ps and then to 100 K, and relaxed it. r²SCAN at 500 eV (PAW, Γ point, dipole correction) then relaxed it for up to 12 steps, towards 0.12 eV/Å. Atoms tagged 0 stayed where the potentials put them, and those tagged 2 moved as one body. The undoped stacks' and crystalline oxides' values were calculated beforehand in the DFT code, with the same PAW files. A threshold shift is the vacuum step of a blank, which is the same stack with a layer of HfO₂, less this stack's.", "check_against_measurements": "This method missed its check: for six elements, differences between mean shifts were 0.32 V off, where 0.25 was allowed and predicting no change gives 0.44. That supports a large change's direction, and not its size. The other quantities are unchecked. No measured shift was compared for Mo.", "limits": "There is no silicon channel, gate metal or fixed charge, and the layer was put at the interface by hand. The potentials have no explicit long-range electrostatics. PET-MAD's energies favour large dipoles more than r²SCAN's do, so it probably exaggerates differences between layers. The slab's free faces can set its gap. The melt's height is fixed by an assumed volume for each oxide, which the added thickness mostly repeats.", "note": "This is one small glass. Its step scatters from glass to glass by 0.6 to 1.2 V, depending on the layer, so only the mean of many is a prediction. A state's shares are as the DFT code divides it among the atoms, and another division would give other shares.", "zero_of_the_shifts": "The blank only adds HfO₂ to HfO₂, which should shift nothing, yet its vacuum step lies 0.26 ± 0.05 V from that of the stack with no layer, for an unknown cause. So the zero of these shifts is unsure by about that much, and those from the blank were mostly more negative than the measured ones. This layer's mean shift is negative from the blank and positive from the stack with no layer, so the calculation doesn't show which way it moves a threshold.", "threshold_shift_of_all_cells_V": {"mean": -0.252, "standard_error": 0.083, "cells": 124, "mean_from_the_stack_with_no_layer": 0.008}, "left_out_of_the_mean_because": "the gap was under 0.2 eV", "r2SCAN": {"vacuum_step_hafnia_less_silica_eV": -3.877, "slab_gap_eV": 0.048, "highest_filled_state_shares": {"O": 0.94, "Si": 0.05, "Hf": 0.0, "Mo": 0.01}, "lowest_empty_state_shares": {"O": 0.38, "Si": 0.0, "Hf": 0.01, "Mo": 0.61}, "threshold_shift_V": 2.02, "largest_force_left_eV_per_angstrom": 0.097, "dopants": {"Mo": {"effective_coordination_number": 3.8, "oxygen_bond_angstrom": 1.777, "share_of_its_oxygens_on_Si": 0.17, "share_of_its_oxygens_on_Hf": 0.4}}, "Si_O_Si_bridges": 46, "oxygens_on_one_Si": 5, "O_O_bonds": 0}, "structure_from_the_learned_potentials": {"cell_angstrom": [10.5, 10.5, 31.0], "elements": "O O Si O Si O O O O O Si Si O O O O O O O Si O O Si O O O O O Si O O O O Si O Si O Si O O Si O O O Si O O O Si O Si Si Si Si Si O O O O O O O O O Si Si Si Si O Si O Si Hf O O O Hf Hf O O O O O O Hf Hf O O O O O O O O O O O O O O O Hf Hf O O Hf Hf O O Hf Hf O O O Hf O O Hf Hf Hf O Hf O O O O O Hf O O Hf Hf O Hf O O O O Hf Hf O O Hf Hf O O O Mo Mo Mo O O Mo O O O O O O O O O O Mo O O O O O O O Mo O Mo Mo O", "tags": "00010011011110000011101100110101000001010110010010111111110011111000000011221221212122212111122122222211211112222122112211212112221121111212111211111111111111111111111111111111", "positions_angstrom": [[3.497, 2.172, 6.358], [4.709, 10.22, 8.685], [0.591, 2.062, 8.72], [7.289, 2.512, 9.264], [2.102, 1.363, 6.368], [1.678, 7.81, 5.261], [0.767, 2.149, 10.293], [2.077, 4.362, 11.047], [9.574, 1.588, 8.377], [8.547, 0.634, 10.695], [6.918, 4.091, 9.928], [9.276, 4.892, 11.539], [5.736, 3.488, 11.038], [1.025, 2.388, 5.703], [9.637, 4.157, 6.451], [4.038, 8.484, 5.913], [7.383, 0.137, 8.328], [5.687, 0.768, 6.518], [5.314, 8.068, 10.526], [3.04, 5.45, 11.745], [9.779, 6.27, 10.757], [10.448, 8.305, 8.994], [4.805, 1.018, 9.727], [8.513, 4.099, 10.398], [1.365, 6.654, 7.641], [8.922, 6.267, 8.072], [7.918, 7.898, 9.884], [2.448, 8.02, 9.898], [2.509, 8.99, 6.019], [7.792, 2.297, 12.579], [2.26, 10.498, 5.493], [3.45, 1.097, 10.609], [4.19, 7.248, 8.289], [8.236, 1.189, 9.196], [9.948, 6.637, 5.726], [6.011, 10.142, 7.66], [7.526, 5.428, 6.032], [3.983, 7.409, 9.848], [5.747, 3.474, 6.433], [7.344, 10.386, 12.97], [4.978, 2.168, 6.973], [8.384, 4.915, 12.943], [10.426, 3.901, 12.139], [4.911, 2.234, 8.616], [9.001, 5.64, 6.58], [8.005, 5.045, 18.092], [5.216, 6.1, 6.393], [1.629, 1.094, 7.917], [1.172, 3.109, 11.516], [0.963, 3.523, 8.08], [6.73, 7.252, 10.814], [9.29, 7.154, 9.413], [5.066, 3.489, 12.516], [3.209, 1.165, 12.228], [7.358, 0.956, 11.752], [3.901, 5.953, 10.498], [2.468, 6.774, 12.522], [1.898, 2.084, 12.537], [6.573, 4.87, 8.486], [2.074, 9.091, 7.571], [6.098, 3.838, 13.727], [5.983, 0.784, 10.867], [3.341, 4.527, 16.434], [4.463, 1.999, 12.849], [7.674, 3.587, 13.548], [6.244, 4.941, 6.879], [4.938, 7.596, 6.921], [1.471, 7.997, 8.567], [6.199, 8.6, 7.193], [1.042, 6.544, 6.042], [1.518, 5.007, 5.758], [0.704, 3.779, 6.478], [9.965, 8.97, 21.64], [5.336, 9.712, 19.713], [6.316, 6.499, 23.924], [9.816, 3.976, 23.734], [6.304, 3.546, 21.667], [8.066, 5.383, 24.216], [8.062, 9.262, 25.67], [6.172, 7.476, 19.871], [6.316, 3.974, 23.732], [8.017, 5.127, 21.997], [2.816, 6.498, 23.926], [9.923, 10.372, 20.06], [4.565, 5.384, 24.216], [1.064, 0.136, 24.202], [8.069, 6.824, 25.736], [9.867, 2.416, 20.022], [9.815, 1.255, 23.916], [0.932, 6.165, 18.204], [4.665, 7.766, 21.914], [0.024, 8.104, 19.797], [4.541, 5.055, 22.129], [4.563, 9.263, 25.674], [4.566, 6.823, 25.739], [6.317, 1.935, 20.174], [6.313, 9.226, 23.721], [4.564, 4.01, 25.685], [9.816, 6.501, 23.914], [4.564, 1.568, 25.731], [9.816, 9.229, 23.719], [6.316, 7.973, 25.307], [4.517, 6.224, 20.5], [4.651, 10.35, 22.032], [2.816, 9.224, 23.72], [7.87, 6.12, 20.166], [9.838, 3.815, 21.59], [1.024, 2.612, 21.903], [8.128, 2.606, 21.818], [1.064, 5.384, 24.215], [9.816, 7.971, 25.301], [1.066, 4.01, 25.687], [1.065, 1.567, 25.733], [1.067, 5.13, 22.029], [2.816, 7.972, 25.307], [2.815, 1.25, 23.915], [9.81, 5.347, 20.126], [4.414, 1.145, 20.344], [9.816, 2.717, 25.314], [6.315, 2.716, 25.313], [2.971, 7.583, 20.08], [1.103, 1.209, 20.386], [8.064, 4.009, 25.689], [8.15, 3.241, 15.121], [2.814, 3.974, 23.731], [10.053, 9.514, 17.188], [2.837, 5.076, 20.146], [4.564, 0.134, 24.2], [1.061, 6.822, 25.736], [6.315, 1.251, 23.918], [8.219, 1.23, 20.26], [2.778, 3.705, 21.654], [8.065, 1.567, 25.735], [2.884, 8.95, 21.624], [1.136, 7.791, 21.927], [4.209, 1.29, 18.168], [8.182, 7.84, 21.332], [1.064, 9.262, 25.673], [1.219, 6.408, 20.341], [8.065, 0.137, 24.201], [7.964, 10.366, 21.874], [7.115, 7.583, 12.38], [6.298, 8.94, 21.517], [2.815, 2.716, 25.31], [8.015, 2.064, 17.893], [7.832, 10.007, 18.924], [4.651, 6.509, 18.171], [4.836, 5.254, 16.692], [6.858, 8.782, 13.741], [7.97, 3.482, 16.952], [5.236, 8.854, 14.245], [6.188, 4.906, 20.152], [9.855, 5.778, 17.496], [9.844, 3.967, 17.042], [9.812, 6.486, 15.986], [2.762, 0.823, 15.813], [6.688, 5.684, 10.728], [1.328, 0.967, 18.222], [4.527, 2.556, 21.868], [3.011, 10.135, 12.767], [0.52, 8.778, 13.044], [7.849, 8.421, 15.068], [2.739, 10.348, 20.191], [9.303, 9.04, 18.6], [8.692, 7.273, 18.384], [3.937, 4.614, 12.779], [6.183, 8.727, 17.17], [6.124, 3.881, 16.874], [2.342, 8.324, 14.943], [2.773, 2.366, 20.109], [5.21, 6.202, 15.361], [2.16, 8.503, 13.276], [3.506, 9.135, 17.667], [2.836, 0.438, 17.442], [5.059, 8.431, 18.342], [1.02, 10.385, 22.062]]}, "structure_after_r2SCAN": {"cell_angstrom": [10.5, 10.5, 31.0], "elements": "O O Si O Si O O O O O Si Si O O O O O O O Si O O Si O O O O O Si O O O O Si O Si O Si O O Si O O O Si O O O Si O Si Si Si Si Si O O O O O O O O O Si Si Si Si O Si O Si Hf O O O Hf Hf O O O O O O Hf Hf O O O O O O O O O O O O O O O Hf Hf O O Hf Hf O O Hf Hf O O O Hf O O Hf Hf Hf O Hf O O O O O Hf O O Hf Hf O Hf O O O O Hf Hf O O Hf Hf O O O Mo Mo Mo O O Mo O O O O O O O O O O Mo O O O O O O O Mo O Mo Mo O", "tags": "00010011011110000011101100110101000001010110010010111111110011111000000011221221212122212111122122222211211112222122112211212112221121111212111211111111111111111111111111111111", "positions_angstrom": [[3.497, 2.172, 6.358], [4.709, 10.22, 8.685], [0.591, 2.062, 8.72], [7.291, 2.506, 9.331], [2.102, 1.363, 6.368], [1.678, 7.81, 5.261], [0.756, 2.164, 10.299], [2.102, 4.36, 11.092], [9.574, 1.588, 8.377], [8.538, 0.577, 10.675], [6.914, 4.121, 9.921], [9.298, 4.939, 11.476], [5.738, 3.526, 11.042], [1.025, 2.388, 5.703], [9.637, 4.157, 6.451], [4.038, 8.484, 5.913], [7.383, 0.137, 8.328], [5.687, 0.768, 6.518], [5.298, 8.079, 10.519], [3.053, 5.473, 11.76], [9.799, 6.312, 10.732], [10.448, 8.305, 8.994], [4.787, 1.02, 9.708], [8.522, 4.144, 10.345], [1.365, 6.654, 7.641], [8.922, 6.267, 8.072], [7.913, 7.914, 9.856], [2.442, 8.019, 9.909], [2.509, 8.99, 6.019], [7.819, 2.32, 12.458], [2.26, 10.498, 5.493], [3.432, 1.158, 10.586], [4.19, 7.248, 8.289], [8.236, 1.189, 9.196], [9.948, 6.637, 5.726], [6.011, 10.142, 7.66], [7.526, 5.428, 6.032], [3.973, 7.411, 9.839], [5.747, 3.474, 6.433], [7.324, 10.438, 12.975], [4.978, 2.168, 6.973], [8.369, 4.978, 12.859], [10.414, 3.932, 12.12], [4.911, 2.234, 8.616], [9.001, 5.64, 6.58], [8.376, 5.392, 17.684], [5.216, 6.1, 6.393], [1.629, 1.094, 7.917], [1.162, 3.122, 11.514], [0.963, 3.523, 8.08], [6.721, 7.277, 10.77], [9.288, 7.176, 9.38], [5.06, 3.51, 12.506], [3.194, 1.202, 12.196], [7.346, 0.949, 11.699], [3.902, 5.961, 10.505], [2.47, 6.799, 12.535], [1.873, 2.092, 12.549], [6.573, 4.87, 8.486], [2.074, 9.091, 7.571], [6.139, 3.802, 13.712], [5.948, 0.779, 10.87], [3.668, 4.71, 16.181], [4.439, 2.034, 12.84], [7.698, 3.614, 13.389], [6.244, 4.941, 6.879], [4.938, 7.596, 6.921], [1.471, 7.997, 8.567], [6.199, 8.6, 7.193], [1.042, 6.544, 6.042], [1.518, 5.007, 5.758], [0.704, 3.779, 6.478], [10.359, 9.311, 21.166], [5.666, 10.033, 19.276], [6.698, 6.826, 23.452], [10.198, 4.303, 23.262], [6.678, 3.87, 21.202], [8.447, 5.71, 23.744], [8.443, 9.59, 25.197], [6.563, 7.811, 19.413], [6.697, 4.301, 23.26], [8.392, 5.463, 21.526], [3.197, 6.825, 23.453], [10.296, 10.733, 19.604], [4.947, 5.711, 23.744], [1.446, 0.463, 23.729], [8.45, 7.151, 25.264], [10.27, 2.78, 19.577], [10.196, 1.582, 23.444], [1.284, 6.492, 17.726], [5.065, 8.108, 21.451], [0.444, 8.487, 19.298], [4.92, 5.39, 21.663], [4.944, 9.591, 25.201], [4.947, 7.15, 25.267], [6.684, 2.255, 19.76], [6.694, 9.554, 23.248], [4.945, 4.337, 25.213], [10.197, 6.828, 23.442], [4.945, 1.895, 25.258], [10.197, 9.557, 23.246], [6.698, 8.3, 24.834], [4.913, 6.566, 20.044], [5.024, 10.693, 21.572], [3.197, 9.551, 23.247], [8.246, 6.454, 19.681], [10.228, 4.163, 21.123], [1.415, 2.954, 21.452], [8.518, 2.952, 21.351], [1.446, 5.711, 23.742], [10.197, 8.298, 24.829], [1.448, 4.337, 25.214], [1.446, 1.894, 25.26], [1.458, 5.476, 21.556], [3.197, 8.3, 24.834], [3.196, 1.578, 23.442], [10.2, 5.707, 19.684], [4.783, 1.49, 19.874], [10.197, 3.044, 24.842], [6.696, 3.044, 24.84], [3.375, 7.936, 19.603], [1.482, 1.558, 19.917], [8.445, 4.337, 25.216], [8.325, 3.26, 14.922], [3.195, 4.301, 23.258], [10.346, 9.943, 16.743], [3.223, 5.43, 19.672], [4.945, 0.462, 23.728], [1.442, 7.15, 25.264], [6.696, 1.578, 23.446], [8.608, 1.583, 19.802], [3.155, 4.051, 21.179], [8.446, 1.895, 25.262], [3.281, 9.287, 21.151], [1.522, 8.127, 21.441], [4.567, 1.608, 17.712], [8.597, 8.183, 20.836], [1.445, 9.59, 25.2], [1.606, 6.751, 19.842], [8.446, 0.464, 23.728], [8.338, 10.699, 21.445], [7.092, 7.63, 12.341], [6.699, 9.292, 21.028], [3.196, 3.044, 24.838], [8.421, 2.328, 17.675], [8.174, 10.279, 18.582], [5.046, 6.827, 17.717], [5.165, 5.449, 16.343], [6.914, 8.805, 13.714], [8.323, 3.721, 16.674], [5.326, 8.88, 14.335], [6.563, 5.234, 19.696], [10.204, 6.106, 17.017], [10.155, 4.262, 16.611], [10.203, 6.738, 15.483], [3.107, 1.179, 15.368], [6.688, 5.709, 10.719], [1.694, 1.307, 17.773], [4.889, 2.897, 21.41], [3.029, 10.154, 12.7], [0.484, 8.85, 12.809], [8.001, 8.389, 14.954], [3.109, 10.691, 19.738], [9.658, 9.374, 18.15], [9.097, 7.6, 17.891], [3.971, 4.665, 12.807], [6.498, 9.184, 16.802], [6.484, 4.125, 16.682], [2.169, 8.488, 14.851], [3.148, 2.717, 19.64], [5.502, 6.261, 14.922], [2.097, 8.562, 13.162], [3.811, 9.446, 17.212], [3.191, 0.764, 16.982], [5.352, 8.76, 17.907], [1.401, 10.724, 21.597]]}, "run_times": ["melt and quench of 2 cells with the learned potential PET-MAD, 64 runs (176 atoms): 2,245 to 7,920 s each on 4 vCPUs (AMD EPYC, Intel Xeon).", "r²SCAN relaxation, 128 runs (176 atoms): 134 to 1,519 s each on 16 vCPUs (AMD EPYC, Intel Xeon).", "HSE06 single point, 4 runs (176 atoms): 613 to 1,022 s each on 16 vCPUs (AMD EPYC, Intel Xeon)."]}